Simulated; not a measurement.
{"formula": "ZnTiN2", "space_group": "P3m1", "property": "Bader charges", "method": {"name": "r²SCAN, with Bader's analysis of the density", "program": "our DFT code", "known_error": "In our tests on over 100 crystals, our DFT code's and VASP's mean charges of an element differed by 0.01 e in the median, and by about 0.3 e at most, in perchlorates, where our DFT code's match a calculation with all the electrons."}, "notes": ["Sites are numbered by element in the order of the structure's list, and are given only where an element's atoms differ by 0.05 e or more.", "A Bader charge is not an oxidation state: in a salt it's usually smaller, and in an alloy it also counts how the atoms share the space.", "Our own script averages the atoms' charges, and gives any maximum of the density on a bond between two like atoms of a non-metal or metalloid to those atoms.", "The remaining notes are on the crystal's structure and ground state.", "The gap in r²SCAN is typically 20 to 30% too narrow, by our tests."], "values": {"mean_charges_e": {"Zn": 1.11, "Ti": 2.1, "N": -1.61}, "charges_of_unlike_sites_e": {"N1": -1.55, "N2": -1.67}, "mean_basin_volumes_Å3": {"Zn": 10.2, "Ti": 7.3, "N": 12.4}}, "structure": {"cell": {"a": 3.065, "c": 5.201}, "sites": [["Zn", "1a", 0, 0, 0], ["Ti", "1b", "1/3", "2/3", 0.4513], ["N", "1a", 0, 0, 0.6289], ["N", "1c", "2/3", "1/3", 0.205]], "relaxed_in": "r²SCAN", "starting_structure": "a calculated one from the Alexandria database"}, "ground_state": {"method": "r²SCAN", "program": "our DFT code", "energy_above_hull_meV_per_atom": 44, "magnetic_order": "none"}, "notes_on_the_results": {"notes": ["The remaining notes are on the crystal's structure and ground state.", "The crystal lies 44 meV per atom above another structure of this formula, one from the Materials Project in space group Pna2_1."]}, "run_times": {"this_property": ["Our DFT code, r²SCAN single point with Bader charges (4 atoms, 1,029 k-points): 15 s on 4 vCPUs (AMD EPYC)."]}}